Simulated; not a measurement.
{"formula": "YRhPdZn", "space_group": "F-43m", "property": "Bader charges", "method": {"name": "r²SCAN, with Bader's analysis of the density", "program": "our DFT code", "known_error": "In our tests on over 100 crystals, our DFT code's and VASP's mean charges of an element differed by 0.01 e in the median, and by about 0.3 e at most, in perchlorates, where our DFT code's match a calculation with all the electrons."}, "notes": ["A Bader charge is not an oxidation state: in a salt it's usually smaller, and in an alloy it also counts how the atoms share the space.", "Our own script averages the atoms' charges, and gives any maximum of the density on a bond between two like atoms of a non-metal or metalloid to those atoms.", "Electrons between the atoms, as in an electride, count as an atom's unless the density has a maximum there."], "values": {"mean_charges_e": {"Y": 1.66, "Rh": -0.99, "Pd": -0.83, "Zn": 0.16}, "mean_basin_volumes_Å3": {"Y": 13.2, "Rh": 20.8, "Pd": 19.9, "Zn": 14.0}}, "structure": {"cell": {"a": 6.476}, "sites": [["Y", "4a", 0, 0, 0], ["Rh", "4c", 0.25, 0.25, 0.25], ["Pd", "4d", 0.75, 0.75, 0.75], ["Zn", "4b", 0.5, 0.5, 0.5]], "relaxed_in": "r²SCAN", "starting_structure": "a calculated one from the Alexandria database"}, "ground_state": {"method": "r²SCAN", "program": "our DFT code", "energy_above_hull_meV_per_atom": 71, "magnetic_order": "none"}, "run_times": {"this_property": ["Our DFT code, r²SCAN single point with Bader charges (4 atoms, 15×15×15 k-mesh): 18 s on 4 vCPUs (Intel Xeon)."]}}